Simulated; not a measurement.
{"formula": "HfZr2Co2Pd2As4", "space_group": "Pm", "property": "plasma frequency and Fermi velocity", "method": {"name": "r²SCAN", "program": "The DFT code and BoltzTraP2 26.3.1", "known_error": "In our tests on 28 metals, its plasma frequencies missed the measured ones by 13% in the median and were mostly too high, most of all in the magnets Fe and FeSn, at 1.7 and 2.6 times the measured."}, "notes": ["BoltzTraP2 interpolated the bands from 391 irreducible k-points. The sums over the Fermi surface are at 300 K, without spin–orbit coupling. The plasma frequency is Drude's, unscreened. All electrons are taken to have one mean free path λ, which isn't calculated. Correlations that make electrons heavier are left out.", "These are the figures of the magnetic order that is given, and can change much with that order.", "The remaining notes are on the crystal's structure and ground state.", "r²SCAN puts the magnetic metals Cr, Fe and Co too low in energy beside many of their compounds, so one that has been made can seem unstable, most of all where that element is among its competing phases.", "r²SCAN can give a metal moments that are too large, or that the real one lacks, and can choose the wrong order."], "caution": "The crystal's structure or ground state is in some doubt; see the notes after the results.", "structure": {"cell": {"a": 6.555, "b": 3.889, "c": 7.33, "beta": 92.2}, "sites": [["Hf", "1a", 0, 0, 0], ["Zr", "1b", 0.054, 0.5, 0.6159], ["Zr", "1b", 0.5434, 0.5, 0.4716], ["Co", "1a", 0.8947, 0, 0.358], ["Co", "1b", 0.1499, 0.5, 0.2495], ["Pd", "1a", 0.3668, 0, 0.7413], ["Pd", "1b", 0.6724, 0.5, 0.8686], ["As", "1a", 0.2578, 0, 0.3925], ["As", "1a", 0.7703, 0, 0.6622], ["As", "1b", 0.2843, 0.5, 0.954], ["As", "1b", 0.7905, 0.5, 0.1934]], "relaxed_in": "r²SCAN", "starting_structure": "a calculated one from the Open Quantum Materials Database"}, "values": {"plasma_frequency_eV": 0.95, "rms_fermi_velocity_1e5_m_per_s": 1.45, "resistivity_times_mean_free_path_1e-16_ohm_m2": 88.1, "lowest_plasma_frequency_eV": 0.89, "highest_plasma_frequency_eV": 1.01, "resistivity_times_mean_free_path_along_best_axis_1e-16_ohm_m2": 81.2, "resistivity_times_mean_free_path_along_worst_axis_1e-16_ohm_m2": 101}, "ground_state": {"method": "r²SCAN", "program": "dft", "energy_above_hull_meV_per_atom": 36, "magnetic_order": "antiferromagnetic", "kind_of_order_is_decided_in_this_method": false}, "notes_on_the_results": {"notes": ["The plasma frequency is 1.01 eV along b, 0.94 at 8° from c and 0.89 at 8° from the normal to the bc plane, with a root mean square of 0.95. On their own k-mesh, these sums have 0.28 states per eV and atom at the Fermi level.", "The resistivity times λ is 81.2 × 10⁻¹⁶ Ω m² at 5° from [101], 84.3 along b and 101 at 11° from [10−1], with a harmonic mean of 88.1.", "The remaining notes are on the crystal's structure and ground state.", "The magnetic order is undecided, since the lowest states are too close to rank with confidence."]}, "run_times": {"this_property": ["r²SCAN single point with band energies, 6 runs (22 atoms, 240 k-points, spin-polarised): from 2.3 min (bands at 64 k-points) to 5.8 min (bands at 320 k-points) on 16 vCPUs (AMD EPYC), summing to 24 min.", "BoltzTraP2, band interpolation and Boltzmann transport, 3 runs (22 atoms, 14 bands): from 3 s (64 irreducible k-points) to 4 s (391 irreducible k-points) on 4 vCPUs (AMD EPYC), summing to 10 s.", "Together these used 6.4 vCPU-hours."]}}